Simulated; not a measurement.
{"formula": "MgHfPtCu", "space_group": "F-43m", "property": "plasma frequency and Fermi velocity", "method": {"name": "r²SCAN", "program": "The DFT code and BoltzTraP2 26.3.1", "known_error": "In our tests on 28 metals, its plasma frequencies missed the measured ones by 13% in the median and were mostly too high, most of all in the magnets Fe and FeSn, at 1.7 and 2.6 times the measured."}, "notes": ["BoltzTraP2 interpolated the bands from 120 irreducible k-points. The sums over the Fermi surface are at 300 K, without spin–orbit coupling. The plasma frequency is Drude's, unscreened. All electrons are taken to have one mean free path λ, which isn't calculated. Correlations that make electrons heavier are left out."], "structure": {"cell": {"a": 6.4}, "sites": [["Mg", "4a", 0, 0, 0], ["Hf", "4b", 0.5, 0.5, 0.5], ["Pt", "4c", 0.25, 0.25, 0.25], ["Cu", "4d", 0.75, 0.75, 0.75]], "relaxed_in": "r²SCAN", "starting_structure": "a calculated one from the Alexandria database"}, "values": {"plasma_frequency_eV": 5.31, "rms_fermi_velocity_1e5_m_per_s": 5.88, "resistivity_times_mean_free_path_1e-16_ohm_m2": 10.5}, "ground_state": {"method": "r²SCAN", "program": "dft", "energy_above_hull_meV_per_atom": 33, "magnetic_order": "none"}, "notes_on_the_results": {"notes": ["On their own k-mesh, these sums have 0.51 states per eV and atom at the Fermi level."]}, "run_times": {"this_property": ["r²SCAN single point with band energies, 3 runs (4 atoms, 9×9×9 k-mesh): from 8 s (bands at 47 k-points) to 21 s (bands at 320 k-points) on 4 vCPUs (AMD EPYC), summing to 39 s.", "BoltzTraP2, band interpolation and Boltzmann transport, 2 runs (4 atoms, 3 bands): 7 s (120 irreducible k-points) and 9 s (47 irreducible k-points) on 4 vCPUs (AMD EPYC).", "Together these used 3.7 vCPU-minutes."]}}